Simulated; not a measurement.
{"formula": "CrRh5Zn4", "space_group": "P4/mmm", "property": "magnetic ground state among collinear orders", "method": {"name": "r²SCAN", "program": "dft", "known_error": "On metals of V to Ni other than oxides and halides in our tests, it told rightly whether a magnet has a net moment or is an antiferromagnet in 82 of 96, made strong magnets' net moments 14% too large on average, and gave moments to 13 of 22 that have no magnetic order. Its competing phases and elements may have used any of our builds. Put on one zero, their energies agreed within 0.13 meV per atom in nine of ten, but about one magnetic run in fifty ended in another state."}, "notes": ["The moments are spins alone, and a site's is that within a sphere whose radius is about 0.4 of its atom's shortest bond.", "r²SCAN puts the magnetic metals Cr, Fe and Co too low in energy beside many of their compounds, so one that has been made can seem unstable, most of all where that element is among its competing phases.", "Plain r²SCAN's moments in the antiferromagnetic metals that we tested were about right where the measured ones are large, but 1 to 2 μB too high where those are about 2 μB or less. Plain r²SCAN also gives moments, small or large, to many metals that have no magnetic order."], "caution": "Some of these results are doubtful; see the notes after them.", "structure": {"cell": {"a": 2.984, "c": 14.993}, "sites": [["Cr", "1a", 0, 0, 0], ["Rh", "1d", 0.5, 0.5, 0.5], ["Rh", "2h", 0.5, 0.5, 0.0998], ["Rh", "2h", 0.5, 0.5, 0.3004], ["Zn", "2g", 0, 0, 0.2031], ["Zn", "2g", 0, 0, 0.4006]], "relaxed_in": "r²SCAN", "starting_structure": "a calculated one from the Alexandria database"}, "values": {"magnetic_order": "antiferromagnetic", "kind_of_order_is_decided_in_this_method": true, "net_moment_μB_per_formula_unit": 0.0, "site_moments_μB": {"Cr": [2.63, -2.63]}, "list_of_orders": [{"order": "the ground state's order (spins opposed in all of the Cr–Cr pairs at 2.99 Å, none at 4.23 Å and all at 14.95 Å)", "energy_meV_per_magnetic_atom": -53}, {"order": "spins opposed in half of the Cr–Cr pairs at 2.99 Å, all at 4.23 Å and all at 14.95 Å", "energy_meV_per_magnetic_atom": -44}, {"order": "spins opposed in half of the Cr–Cr pairs at 2.99 Å, all at 4.23 Å and none at 14.95 Å", "energy_meV_per_magnetic_atom": -40}, {"order": "spins opposed in all of the Cr–Cr pairs at 2.99 Å, none at 4.23 Å and none at 14.95 Å", "energy_meV_per_magnetic_atom": -37}, {"order": "parallel spins", "energy_meV_per_magnetic_atom": 0}]}, "ground_state": {"method": "r²SCAN", "program": "dft", "energy_above_hull_meV_per_atom": 17}, "notes_on_the_results": {"notes": ["By their coarse meshes of k-points, the list's energies can be several meV off.", "Spins are opposed in all of the Cr–Cr pairs at 2.98 Å and in none at 4.22 Å. The spins form alternating (111) layers, 2.1 Å apart.", "This is the lowest state found from eight collinear starts. The list's distances and energies, per Cr, are from rougher runs with fewer k-points, on the structure relaxed from parallel spins. With the two compared states relaxed and with the full k-points, this state lies 48 meV per Cr below parallel spins. The list leaves out further states, from −3.8 up."]}}